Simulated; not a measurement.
{"formula": "LiYb2Pt2", "space_group": "Immm", "property": "magnetic ground state among collinear orders", "method": {"name": "r²SCAN", "program": "dft", "known_error": "On compounds of Ce, Yb and the actinides in our tests, it told rightly whether a magnet has a net moment or is an antiferromagnet in 29 of 41, and gave moments to 30 of 43 that have no magnetic order. Its competing phases and elements may have used any of our builds. Put on one zero, their energies agreed within 0.13 meV per atom in nine of ten, but about one magnetic run in fifty ended in another state."}, "notes": ["The moments are spins alone, and a site's is that within a sphere whose radius is about 0.4 of its atom's shortest bond.", "The values with spin–orbit coupling rest on a further run, with no atom moved and the spins started along c. All the others leave it out.", "r²SCAN binds trivalent Yb too weakly, by about 0.6 eV for each Yb atom beyond its usual error, and divalent YbCl₂ by 0.4, in our tests against measurement. It also puts Yb's filled 4f levels too high, which narrows the gap of a compound of divalent Yb or closes it."], "caution": "Some of these results are doubtful; see the notes after them.", "values": {"magnetic_order": "antiferromagnetic", "kind_of_order_is_decided_in_this_method": false, "net_moment_μB_per_formula_unit": 0.0, "site_moments_μB": {"Yb": [0.27, -0.27]}, "with_spin_orbit": {"sizes_of_spin_moments_μB": {"Yb": 0.18}}, "without_it_on_the_same_k_points": {"sizes_of_spin_moments_μB": {"Yb": 0.29}}, "list_of_orders": [{"order": "the ground state's order (spins opposed in all of the Yb–Yb pairs at 3.34 Å, half at 3.65 Å, all at 4.17 Å and none at 5.07 Å)", "energy_meV_per_magnetic_atom": -3.8}, {"order": "spins opposed in all of the Yb–Yb pairs at 3.34 Å, half at 3.65 Å, all at 4.17 Å and all at 5.07 Å", "energy_meV_per_magnetic_atom": -2.9}, {"order": "spins opposed in none of the Yb–Yb pairs at 3.34 Å, all at 3.65 Å, none at 4.17 Å and none at 5.07 Å", "energy_meV_per_magnetic_atom": -2.8}, {"order": "spins opposed in none of the Yb–Yb pairs at 3.34 Å, half at 3.65 Å, all at 4.17 Å and all at 5.07 Å", "energy_meV_per_magnetic_atom": -2.4}, {"order": "parallel spins", "energy_meV_per_magnetic_atom": 0}]}, "structure": {"cell": {"a": 4.174, "b": 5.729, "c": 8.409}, "sites": [["Li", "2a", 0, 0, 0], ["Yb", "4j", 0.5, 0, 0.3012], ["Pt", "4h", 0, 0.2393, 0.5]], "relaxed_in": "r²SCAN", "starting_structure": "a guess, made by putting other elements into another crystal's structure, and relaxing or resizing it with learned potentials"}, "ground_state": {"method": "r²SCAN", "program": "dft", "energy_above_hull_meV_per_atom": 0}, "notes_on_the_results": {"notes": ["By their coarse meshes of k-points, the list's energies can be several meV off.", "The magnetic order is undecided, since the lowest states are too close to rank with confidence. One of them has a net moment of 0.5 μB per formula unit, and the values are for another. Spins are opposed in all of the Yb–Yb pairs at 3.34 Å and in half at 3.65 Å. The spins form (101) layers 1.5 to 2.3 Å apart, two up and two down. DFT often gives a metal weak moments that the real one lacks, so this one's may not be real.", "This is the lowest state found from 11 collinear starts. The list's distances and energies, per Yb, are from rougher runs with fewer k-points, on the structure relaxed from parallel spins. With the full k-points, and relaxed only where that promised a gain, this state lies 0.7 meV per Yb below parallel spins. Relaxing this order promised next to no gain, so its structure is the one to which the parallel start relaxed. The list leaves out further states, from −1.3 up.", "Spin–orbit coupling takes the ground state's density of states at the Fermi level from 1.72 to 4.16 per eV per atom. So large a change may come from a sharp peak, and is then unreliable."]}}